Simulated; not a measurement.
{"formula": "TiTa2V2B6", "space_group": "Cmmm", "property": "optical response and colour of a metal", "method": {"name": "r²SCAN", "program": "dft", "known_error": "In our tests on 21 metals, its reflectance near 633 nm missed the measured one by 4 percentage points in the median, but by 19 to 28 in copper, TiN and AuAl₂, and in an earlier test by 38 in VN."}, "notes": ["The spectrum is that of independent particles, without local fields or spin–orbit coupling. The free electrons' damping isn't calculated, but taken as 0.1 eV. The transitions between bands are smeared by 0.1 eV, and their lifetimes, which would smooth peaks and dips, are left out.", "A reflectance is a flat surface's at normal incidence, and the colour is that of its mirror reflection in daylight. They and ε are means over polarisations. The film is free-standing and has that mean ε, and the sunlight is AM1.5G. The sphere is far smaller than the wavelength, and a value for a range is a mean over photon energy.", "The lowest plasmon is taken as the first energy at which ε₁ rises through zero with an ε₂ under 2, or under 5 if that zero is sharp. The strongest peak of energy loss can lie far higher. Over 8 eV ε₁ often grazes zero, so the plasmon can be many eV wide, and another zero could have counted. Its energy hasn't been tested against measurement."], "values": {"unscreened_plasma_energy_of_free_electrons_eV": 3.54, "least_unscreened_plasma_energy_over_polarisations_eV": 3.27, "polarisation_of_plasmon_and_onset": "along a", "lowest_plasmon_eV": 23.33, "interband_onset_eV": null, "reflectance_percent": {"450 nm": 47, "550 nm": 49, "633 nm": 53, "650 nm": 54}, "permittivity_at_633_nm": {"ε1": 0.42, "ε2": 20}, "interband_ε2": {"0.5 eV": 71, "0.75 eV": 56, "1 eV": 43, "1.25 eV": 33, "1.5 eV": 28, "2 eV": 19, "3 eV": 16, "5 eV": 11}, "colour_CIELAB": {"L*": 76, "a*": 2, "b*": 3, "C*": 3}, "sunlight_absorbed_by_an_opaque_piece_percent": 43, "daylight_through_a_10_nm_film_percent": 25, "width_of_hyperbolic_range_eV": 0.0, "absorption_of_a_small_sphere_in_water_um2_per_um3": {"400 to 700 nm": 13, "700 to 1350 nm": 4.8}, "mean_interband_ε2_from_800_to_2500_nm": 44}, "structure": {"cell": {"a": 3.056, "b": 22.009, "c": 3.177}, "sites": [["Ti", "2a", 0, 0, 0], ["Ta", "4j", 0, 0.1912, 0.5], ["V", "4i", 0, 0.3877, 0], ["B", "4i", 0, 0.2731, 0], ["B", "4j", 0, 0.0822, 0.5], ["B", "4j", 0, 0.4601, 0.5]], "relaxed_in": "r²SCAN", "starting_structure": "a calculated one from the Open Quantum Materials Database"}, "ground_state": {"method": "r²SCAN", "program": "dft", "energy_above_hull_meV_per_atom": 31, "magnetic_order": "none"}, "notes_on_the_results": {"notes": ["The free electrons' plasma energy is 3.54 eV (3.8 along a, 3.5 along b and 3.3 along c). The plasmon is given for light polarised along a, where the crystal conducts best. That polarisation's ε₁ first rises through zero at 2.06 eV, but with an ε₂ of 16 that is too damped to count as a plasmon. The lowest zero that is sharp, or has little loss, is the plasmon at 23.33 eV.", "For light polarised along a, the ε₂ of the transitions between bands is already over 1 at 0.3 eV, the lowest energy that is looked at, so no onset is given. A clear window, in which it stays under 1 just above the plasmon, is looked for only where the plasmon lies under 5 eV.", "At 633 nm, by axis, ε is −1.0 + 18i along a, 0.67 + 22i along b and 1.6 + 20i along c. Depending on the polarisation, it reflects 53% along a, 55% along b and 52% along c, a contrast of 3 points.", "The absorption of a small sphere of it in water has no strong, clear peak between 0.5 and 5 eV, but rises to 46 μm² per μm³ by 5 eV. The sphere's plasmon needs ε₁ near −3.5 and a small ε₂.", "From 3.68 eV to 6.52 eV, ε₁ is negative for one polarisation and positive for another, and that is the widest of several such stretches. But to count as hyperbolic it has to be larger in size than ε₂ in both, and no such range is 0.05 eV wide. Within that stretch it comes nearest at 5.08 eV, where ε is −1.2 + 10i along a, 1.4 + 9.6i along b and −1.6 + 11i along c."]}, "run_times": {"this_property": ["r²SCAN single point with independent-particle optics (11 atoms, 630 k-points, 315-point k-mesh for the optics, 104 bands, k·p interpolation between the k-points): 81 s on 4 vCPUs (Intel Xeon)."]}}